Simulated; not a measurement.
{"formula": "YPt10Bi", "space_group": "Pmmm", "property": "optical response and colour of a metal", "method": {"name": "r²SCAN", "program": "dft", "known_error": "In our tests on 21 metals, its reflectance near 633 nm missed the measured one by 4 percentage points in the median, but by 19 to 28 in copper, TiN and AuAl₂, and in an earlier test by 38 in VN."}, "notes": ["The spectrum is that of independent particles, without local fields or spin–orbit coupling. The free electrons' damping isn't calculated, but taken as 0.1 eV. The transitions between bands are smeared by 0.1 eV, and their lifetimes, which would smooth peaks and dips, are left out.", "A reflectance is a flat surface's at normal incidence, and the colour is that of its mirror reflection in daylight. They and ε are means over polarisations. The film is free-standing and has that mean ε, and the sunlight is AM1.5G. The sphere is far smaller than the wavelength, and a value for a range is a mean over photon energy.", "The lowest plasmon is taken as the first energy at which ε₁ rises through zero with an ε₂ under 2, or under 5 if that zero is sharp."], "values": {"unscreened_plasma_energy_of_free_electrons_eV": 4.51, "least_unscreened_plasma_energy_over_polarisations_eV": 4.06, "polarisation_of_plasmon_and_onset": "along a", "lowest_plasmon_eV": null, "interband_onset_eV": null, "reflectance_percent": {"450 nm": 59, "550 nm": 63, "633 nm": 64, "650 nm": 64}, "permittivity_at_633_nm": {"ε1": -7.1, "ε2": 24}, "interband_ε2": {"0.5 eV": 115, "0.75 eV": 67, "1 eV": 48, "1.25 eV": 38, "1.5 eV": 30, "2 eV": 24, "3 eV": 15, "5 eV": 6.2}, "plasmonic_quality_−ε1/ε2_at_633_nm": 0.29, "colour_CIELAB": {"L*": 83, "a*": 0, "b*": 3, "C*": 3}, "sunlight_absorbed_by_an_opaque_piece_percent": 33, "daylight_through_a_10_nm_film_percent": 19, "width_of_hyperbolic_range_eV": 0.0, "absorption_of_a_small_sphere_in_water_um2_per_um3": {"400 to 700 nm": 14, "700 to 1350 nm": 3.7}, "mean_interband_ε2_from_800_to_2500_nm": 54}, "structure": {"cell": {"a": 4.454, "b": 5.321, "c": 9.202}, "sites": [["Y", "1a", 0, 0, 0], ["Pt", "1d", 0.5, 0, 0.5], ["Pt", "1f", 0.5, 0.5, 0], ["Pt", "2q", 0, 0, 0.334], ["Pt", "2r", 0, 0.5, 0.1672], ["Pt", "4v", 0.5, 0.2468, 0.2453], ["Bi", "1g", 0, 0.5, 0.5]], "relaxed_in": "r²SCAN", "starting_structure": "a calculated one from the Alexandria database"}, "ground_state": {"method": "r²SCAN", "program": "dft", "energy_above_hull_meV_per_atom": 48, "magnetic_order": "none"}, "notes_on_the_results": {"notes": ["The free electrons' plasma energy is 4.51 eV (5.2 along a, 4.1 along b and 4.2 along c). The plasmon is given for light polarised along a, where the crystal conducts best. That polarisation's ε₁ first rises through zero at 6.32 eV, but with an ε₂ of 4.1 that is too damped to count as a plasmon. With such a loss a zero counts only if its width is under a fifth of its energy, and this one's width is 2.55 eV. That polarisation has no plasmon up to 24 eV.", "For light polarised along a, the ε₂ of the transitions between bands is already over 1 at 0.3 eV, the lowest energy that is looked at, so no onset is given.", "At 633 nm, depending on the polarisation, it reflects 69% along a, 62% along b and 61% along c, a contrast of 9 points by the unrounded values.", "The absorption of a small sphere of it in water has no strong, clear peak between 0.5 and 5 eV, but rises to 85 μm² per μm³ by 5 eV. The sphere's plasmon needs ε₁ near −3.5 and a small ε₂.", "From 6.33 eV to 6.81 eV, ε₁ is negative for one polarisation and positive for another. But to count as hyperbolic it has to be larger in size than ε₂ in both, and no such range is 0.05 eV wide. Within that stretch it comes nearest at 6.60 eV, where ε is 0.41 + 4.7i along a, −0.91 + 4.9i along b and −0.98 + 5.1i along c."]}, "run_times": {"this_property": ["r²SCAN single point with independent-particle optics (12 atoms, 280 k-points, 140-point k-mesh for the optics, 224 bands, k·p interpolation between the k-points): 7.0 min on 4 vCPUs (Intel Xeon)."]}}